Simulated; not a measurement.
{"formula": "MoCoNi14", "space_group": "Amm2", "property": "magnetocrystalline anisotropy and orbital moments", "method": {"name": "r²SCAN with spin–orbit coupling, in the projected form, by second variation, summed by tetrahedra, without the spins' canting", "program": "dft", "known_error": "On 20 ferromagnetic metals in our tests, given their measured structures and orders, it had the measured easy direction for 16 and the anisotropy constant within a factor of two for 10, but another order can reverse its sign. r²SCAN has no unique form for spins that can tilt. On 60 random magnets with small cells, in the DFT code but with smearing, older PAW data and coarser k-meshes, the spin–orbit part in its multicollinear form, which we trust less, differed from the projected form's by a median of 21%, and had the other sign for 6."}, "notes": ["The anisotropy is for 0 K, and includes the dipolar energy. We haven't tested the orbital moments against measurements.", "An element's sites are numbered as they come in the structure.", "The remaining notes are on the crystal's structure and ground state.", "r²SCAN puts the magnetic metals Cr, Fe and Co too low in energy beside many of their compounds, so one that has been made can seem unstable, most of all where that element is among its competing phases.", "r²SCAN can give a metal moments that are too large, or that the real one lacks, and can choose the wrong order."], "caution": "Some of these results are doubtful; see the notes after them.", "values": {"anisotropy_constant_MJ_per_m3": 0.059, "anisotropy_energy_meV_per_magnetic_atom": 0.0049, "easy_axis": "b", "hard_axis": "a", "direction_is_clear_of_the_k_point_error": false, "spin_magnetisation_T": 0.65, "orbital_moments_μB": {"spins along b": {"Mo": -0.001, "Co": 0.068, "Ni1": 0.061, "Ni2": 0.052, "Ni3": 0.069, "Ni4": 0.032, "Ni5": 0.012, "Ni6": 0.051, "Ni7": 0.034}, "spins along c": {"Mo": -0.007, "Co": 0.061, "Ni1": 0.065, "Ni2": 0.052, "Ni3": 0.065, "Ni4": 0.032, "Ni5": 0.024, "Ni6": 0.051, "Ni7": 0.035}}}, "structure": {"cell": {"a": 8.137, "b": 4.956, "c": 8.6}, "sites": [["Mo", "2a", 0, 0, 0], ["Co", "2a", 0, 0, 0.4981], ["Ni", "2b", 0.5, 0, 0.3315], ["Ni", "2b", 0.5, 0, 0.8311], ["Ni", "4c", 0.2489, 0, 0.6635], ["Ni", "4c", 0.2527, 0, 0.1652], ["Ni", "4d", 0, 0.2479, 0.25], ["Ni", "4e", 0.5, 0.2501, 0.5814], ["Ni", "8f", 0.2521, 0.2477, 0.4143]], "relaxed_in": "r²SCAN", "starting_structure": "a calculated one from the Alexandria database"}, "ground_state": {"method": "r²SCAN", "program": "dft", "energy_above_hull_meV_per_atom": 74, "magnetic_order": "ferromagnetic"}, "notes_on_the_results": {"notes": ["Spin–orbit coupling is added to the collinear state by second variation. In r²SCAN the spin moments within atomic spheres are Mo −0.15, Co 1.63, Ni1 0.76, Ni2 0.78, Ni3 0.93, Ni4 0.55, Ni5 0.31, Ni6 0.82, Ni7 0.60 μB. The magnetic atoms are taken to be those of Co, Ni1, Ni2, Ni3, Ni4, Ni6 and Ni7.", "The easiest direction comes out as b. Spins along c cost 0.0049 meV per magnetic atom more, and along a, the hardest, 0.0401. The barrier between the first two is K = 0.059 MJ/m³, to within about 0.036 from the k-points and how they are summed. K is too near its error, so which direction is easier isn't settled.", "In meV per magnetic atom, the energy along c less that along b is made of +0.0053 from spin–orbit coupling in second variation with smearing, +0.0007 from removing the smearing and −0.0012 from the dipolar fields between the atoms (without a sample's shape). Half the change in each element's spin–orbit energy is Mo +0.0036, Co −0.0020, Ni +0.0037. That splits what two elements cause together equally between them, and would add up to the first part if second order were exact.", "Orbital moments are means over a site's atoms, projected on orthogonalised (Löwdin) atomic orbitals, in second variation, and positive where parallel to the atom's spin.", "The anisotropy field 2|K|/M would be 0.226 T and the hardness 0.42, but no field, magnetic hardness or energy product is given as a value, since K's sign isn't settled.", "The dipolar part is summed over the spin density of the run without spin–orbit coupling. It leaves out each atom's field on itself, taking an atom to be all the points that lie nearest to it.", "In its projected form, r²SCAN sees the spin density only along the direction that is being tested, so a tilt of the spins away from that direction has no exchange field. Symmetry lets the spins cant when they lie along some of these directions. The projected form leaves out the energy of that canting, which can exceed the whole anisotropy, and reverse its sign.", "The finest k-mesh has 6,912 points. The directions' energies are summed on it by tetrahedra, which have no smearing but converge more slowly with the k-mesh. The density, the spin and orbital moments and the elements' shares have a Gaussian smearing of 0.1 eV. The PAW data and the cutoff, of 561 eV, are the defaults of the DFT code."]}, "run_times": {"this_property": ["r²SCAN single point (16 atoms, 256 k-points, spin-polarised): 74 s on 8 vCPUs (Intel Xeon).", "NumPy and SciPy, dipolar sum over the spin density: 7 s on 8 vCPUs (Intel Xeon).", "r²SCAN single point with force-theorem magnetic anisotropy, continued from the converged state, 2 runs (16 atoms, 256 k-points, spin-polarised): 13 min (2,048-point k-mesh for the non-self-consistent bands) and 32 min (6,912-point k-mesh for the non-self-consistent bands) on 8 vCPUs (Intel Xeon).", "Together these used 6.2 vCPU-hours."]}}